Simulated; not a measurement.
{"formula": "Pr7Ni3", "space_group": "P6_3mc", "property": "orbital make-up of the electronic states", "method": {"name": "r²SCAN, with Löwdin's projections of the states", "program": "our DFT code", "known_error": "In our tests on 61 crystals, our DFT code and VASP agreed within 0.05 eV on a centre and 1 point on a share nine times in ten, but another choice of orbitals often changes a share by 10 to 60% of itself, and typically moves a centre by 0.1 eV, or by 0.3 for an early metal's d and 0.7 for a metal's p."}, "notes": ["Our DFT code projects the states on free atoms' orbitals, made orthogonal by Löwdin's method, and our own script averages over energy, so counts and shares are approximate.", "A shell's centre is the mean energy of the middle 80% of its filled states, over all its element's atoms, and its marks are the means around their 10% and 90% points. Its count includes its share of the bonds, so a formally empty shell has one too.", "Energies are from the Fermi level, and states are counted down to −12 eV, or −17 for Pr 5d. A shell may have gaps between its marks, so its centre is a mean and needn't be a level. Weight in a distant band can pull a mark far out, and the centre too.", "Densities of states are of both spins, and are converged to about 5%, except beside narrow peaks and in dips. Those at the Fermi level are averaged over about 0.1 eV, so beside a steep edge they take in its tail.", "The rest of the states lies in shells that aren't named, such as most elements' outer s, or in no orbital, as between the atoms. Most metals' empty p shells aren't projected on, so their neighbours' counts and shares take in part of that weight.", "The d shell of Pr is wide enough to take in part of the neighbours' states, so its weight in the filled states and at the Fermi level can be too high.", "The remaining notes are on the crystal's structure and ground state.", "Pr is calculated as trivalent, with its 4f electrons held in the core, so their moment and levels are left out. Its PAW file is pslibrary's, regenerated with an added f projector that was set by agreement with VASP."], "structure": {"cell": {"a": 9.96, "c": 6.453}, "sites": [["Pr", "2b", "1/3", "2/3", 0], ["Pr", "6c", 0.126, 0.874, 0.219], ["Pr", "6c", 0.4621, 0.5379, 0.5332], ["Ni", "6c", 0.1886, 0.8114, 0.7716]], "relaxed_in": "r²SCAN", "starting_structure": "a calculated one from the Materials Project"}, "values": {"filled_shells": {"Pr 5d": {"electrons_per_atom": 2.3, "centre_eV": -1.36, "lower_mark_eV": -2.8, "upper_mark_eV": -0.2}, "Ni 3d": {"electrons_per_atom": 8.9, "centre_eV": -1.93, "lower_mark_eV": -2.3, "upper_mark_eV": -1.4}}, "states_at_the_fermi_level_per_eV_per_atom": 1.0, "mean_states_per_eV_per_atom_in_ranges_from_the_fermi_level": {"−1.5 to 0 eV": 0.9, "−0.3 to 0 eV": 1.11, "0 to 0.3 eV": 0.97, "0 to 1.5 eV": 1.14}, "shares_at_the_fermi_level_percent": {"Pr 5d": 78, "Ni 3d": 9, "the rest": 13}, "states_at_the_fermi_level_per_eV_per_atom_of_its_element": {"Pr 5d": 1.12, "Ni 3d": 0.31}}, "ground_state": {"method": "r²SCAN", "program": "our DFT code", "energy_above_hull_meV_per_atom": 6, "magnetic_order_without_4f_moments": "none"}, "notes_on_the_results": {"notes": ["Within 1.5 eV of the Fermi level the density of states, per eV and atom and averaged over about 0.1 eV, is highest (1.47) at +0.75 eV. Within 1.5 eV of the Fermi level it is lowest (0.61) at −1.05 eV."]}, "run_times": {"this_property": ["Our DFT code, r²SCAN single point with density of states (20 atoms, 96 k-points, 640-point k-mesh for the density of states): 2.2 min on 16 vCPUs (AMD EPYC)."]}}